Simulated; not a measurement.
{"formula": "TaNbC", "space_group": "P-3m1", "property": "random alloy", "of": {"alloy": "(Ta1-xNbx)2C", "x": 0.5}, "method": {"name": "r²SCAN on a special quasirandom cell of 63 atoms, at 0 K and without the entropy of mixing", "program": "The DFT code, and icet 4.0 for the arrangement", "known_error": "We have no test on such alloys, and in our tests on eight alloys of two metals, the mixing energy missed the measured or fitted one by 17 meV per atom on average, and by 48 in Cu–Au."}, "notes": ["Neither end member was found to have moments, and the cell was calculated without spin.", "The distances are means over each shared site's 3 nearest atoms.", "The formation energy is relative to bcc Nb, bcc Ta and graphite."], "structure": {"cell": {"a": 3.122, "c": 4.963}, "sites": [[{"Ta": 0.5, "Nb": 0.5}, "2d", "1/3", "2/3", 0.2519], ["C", "1a", 0, 0, 0]], "relaxed_in": "r²SCAN", "starting_structure": "one between the relaxed Ta2C and Nb2C, both begun in the structure of Ta2C, which is a measured one from the Crystallography Open Database"}, "values": {"mixing_energy_meV_per_atom": -1.2, "interaction_parameter_eV_per_shared_site": -0.007, "formation_energy_eV_per_atom": -0.64, "density_g_per_cm3": 11.33, "volume_Å3_per_atom": 13.96, "volume_above_vegards_law_percent": 0.0, "mean_nearest_neighbour_distances_Å": {"Ta–C": 2.19, "Nb–C": 2.2}}, "ground_state": {"method": "r²SCAN", "program": "dft", "energy_above_hull_meV_per_atom": 4}, "notes_on_the_results": {"notes": ["Among measured and predicted phases the hull is of Nb2C (Pnma) and Ta2C (P-3m1), and lies 5 meV per atom below the end members in this structure, from which the mixing energy is taken.", "The mixing energy takes the end members on the cell's own k-points, and would be −1.2 meV per atom with them on their usual meshes. In our tests on small cells of metals, the k-points left errors of up to 4 meV per atom in the mixing energy.", "The structure is the supercell's average, in Ta2C's symmetry, and the atoms lie up to 0.02 Å from its sites. A learned potential took the relaxation's first steps, and DFT finished it.", "Another structure of this formula, one from Alexandria in space group C2/m, is level with the crystal, and has nearly the same volume."]}, "run_times": {"this_property": ["r²SCAN single point, 10 runs (3 atoms): from 2 s (847 k-points, light settings) to 34 s (2,100 k-points) on 4 vCPUs, summing to 1.7 min.", "r²SCAN single point (63 atoms, 100 k-points): 3.1 min on 16 vCPUs (AMD EPYC).", "r²SCAN relaxation, 2 runs (3 atoms, 1,125 k-points, 6 steps): 10 s each on 4 vCPUs.", "r²SCAN relaxation, 3 runs: from 8 s (3 atoms, 6,174 k-points, 5 steps) to 3.1 min (63 atoms, 48 k-points, 4 steps) on 16 vCPUs (AMD EPYC), summing to 3.4 min.", "r²SCAN single point with band energies, 4 runs (3 atoms, 1,352 k-points): from 6 s to 9 s (both of those: bands at 540 k-points) on 4 vCPUs (AMD EPYC), summing to 28 s.", "r²SCAN single point with band energies (3 atoms, 1,352 k-points, bands at 1,995 k-points): 7 s on 16 vCPUs (AMD EPYC).", "r²SCAN single point with density of states (3 atoms, 3,600 k-points): 22 s on 4 vCPUs (Intel Xeon).", "r²SCAN+SOC single point with density of states (3 atoms, 3,600 k-points): 8 s on 16 vCPUs (AMD EPYC).", "The learned potential PET-MAD, first guess at the structure, which DFT may not use (3 atoms): 14 s on 4 vCPUs (AMD EPYC).", "The learned potential PET-MAD, relaxations of the shaken end members, with the choice of their supercell, 2 runs: 41 s (63 atoms) and 54 s (117 atoms) on 4 vCPUs (Intel Xeon).", "HSE06 single point with band energies, 2 runs (3 atoms, 450 k-points, bands at 8 k-points): 49 to 64 s each on 16 vCPUs (AMD EPYC).", "icet and the learned potential PET-MAD, search for a special quasirandom structure, and its relaxation to start DFT from (63 atoms): 22 s on 4 vCPUs (Intel Xeon).", "Together these used 2.6 vCPU-hours.", "Of these, the runs added for a random alloy's supercell (methods run: r²SCAN, a learned potential, HSE06) used 2.6 vCPU-hours.", "A calculation may also rest on runs that weren't added for it.", "Its runs, timed or not, include those on its pure end members."]}}